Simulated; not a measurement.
{"formula": "Hf2Pd2InSb", "space_group": "I-42d", "property": "dielectric response", "method": {"name": "r²SCAN perturbation theory, at 0 K", "program": "dft"}, "notes": ["In our tests on crystals that have gaps under 1.5 eV and no Pb or Bi, the electronic permittivity was up to 40% off.", "The indices and the reflectance, at normal incidence, hold well below the gap and above the vibrations, and the polarisability is by Clausius and Mossotti's relation. A single permittivity is a mean over directions, and the single index and the reflectance follow from the mean electronic permittivity. The principal indices are listed lowest first, and the birefringence is their spread.", "Tensors have x along a and y in the plane of a and b, and a Born tensor is that of the atom at its site's listed position, with a row for each direction of the field.", "The listed frequencies are harmonic, at Γ and transverse, with each degenerate set given once. Stability away from Γ wasn't calculated.", "The static permittivity is for a cell that keeps its shape, so it leaves out any part from a piezoelectric strain.", "The values leave out spin–orbit coupling.", "The remaining notes are on the crystal's structure and ground state.", "In an intermetallic compound, boride, carbide or silicide of a transition metal, the gap in r²SCAN can be too wide as well as too narrow."], "caution": "Some of these results are doubtful; see the notes after them.", "structure": {"cell": {"a": 6.318, "c": 12.691}, "sites": [["Hf", "8c", 0, 0, 0.2449], ["Pd", "8d", 0.2566, 0.25, 0.125], ["In", "4a", 0, 0, 0], ["Sb", "4b", 0, 0, 0.5]], "relaxed_in": "r²SCAN", "starting_structure": "a calculated one from the Open Quantum Materials Database"}, "values": {"static_permittivity": 22.6, "electronic_permittivity": 18.5, "ionic_permittivity": 4.11, "refractive_index": 4.3, "principal_refractive_indices": [4.299, 4.299, 4.312], "birefringence": 0.013, "reflectance_below_the_gap": 0.388, "electronic_polarisability_Å3_per_formula_unit": 25.8, "static_permittivity_tensor": [[22.6, 0, 0], [0, 22.6, 0], [0, 0, 22.6]], "electronic_permittivity_tensor": [[18.5, 0, 0], [0, 18.5, 0], [0, 0, 18.6]], "born_charges_e": [{"site": "Hf", "mean": 2.81, "tensor": [[3.01, 0.34, 0], [0.36, 2.65, 0], [0, 0, 2.77]]}, {"site": "Pd", "mean": -3.47, "tensor": [[-3.48, 0, 0], [0, -3.46, -0.13], [0, -0.57, -3.46]]}, {"site": "In", "mean": 0.62, "tensor": [[0.65, 0.02, 0], [-0.02, 0.65, 0], [0, 0, 0.54]]}, {"site": "Sb", "mean": 0.69, "tensor": [[0.62, -0.06, 0], [0.06, 0.62, 0], [0, 0, 0.84]]}], "infrared_active_frequencies_cm-1": [96, 98, 106, 111, 112, 116, 148, 149, 174, 186, 187, 191, 192, 196], "permittivity_that_each_adds": [0.02, 0.0, 0.01, 0.0, 0.0, 0.0, 0.83, 0.38, 0.16, 0.85, 1.67, 0.03, 0.11, 0.03], "other_optical_frequencies_cm-1": [96, 115, 119, 120, 162, 162, 174, 176, 191], "highest_polar_longitudinal_frequency_cm-1": 202}, "ground_state": {"method": "r²SCAN", "program": "dft", "energy_above_hull_meV_per_atom": 0, "magnetic_order": "none"}, "notes_on_the_results": {"notes": ["The k-mesh may be coarse for the vibrations. It wasn't refined further, since a small error in their forces would change the static permittivity by under 4%.", "The least direct gap is only 0.46 eV in r²SCAN, whose gaps are usually too narrow, so the electronic permittivity and the figures that grow with it may be too large. In our tests r²SCAN's ε∞ was 7% above measurement in GaAs, but 29% in Cu₂O, whose band edge has d states.", "Of the 4.11 that the ions add to the mean permittivity, 1.67 comes from the vibration at 187 cm⁻¹ (kinetic energy 66% Pd, 14% Sb and 13% In), 0.85 from that at 186 cm⁻¹ (68% Pd and 25% In) and 0.83 from that at 148 cm⁻¹ (51% Hf, 27% In and 18% Sb). The polar vibrations' mean frequency, weighted by what each adds and taken over inverse squares, is 172 cm⁻¹.", "The lowest optical vibration's kinetic energy is 68% Hf and 23% In, and the highest one's 44% Pd, 38% Sb and 12% Hf."], "on_the_method": {"known_error": "In our tests against measurements, in r²SCAN, electronic permittivities over 5, in transition metals' compounds, were typically 16% too high (12 crystals), and static ones from 20 to 40 were 16% off (20, mostly measured at room temperature)."}}, "run_times": {"this_property": ["r²SCAN DFPT Γ-point phonons, permittivity and Born charges with their ground state (12 atoms, 147 k-points, further k-points of its own for the field's response): 2.6 min on 16 vCPUs (AMD EPYC)."]}}